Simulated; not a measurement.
{"formula": "CrAl7", "space_group": "Fm-3m", "property": "relaxed structure and formation energy", "method": {"name": "r²SCAN", "program": "dft", "known_error": "On magnetic metals in our tests, it missed measured formation enthalpies by 0.08 eV per atom and volumes by 2% on average. Its competing phases and elements may have used any of our builds. Put on one zero, their energies agreed within 0.13 meV per atom in nine of ten, but about one magnetic run in fifty ended in another state."}, "notes": ["A learned potential took the relaxation's first steps, and DFT finished it. No distortion of lower symmetry was looked for, except any that an order of spins or orbitals brings, so the crystal may be unstable against one.", "The hull is built from a list of measured and predicted phases of these elements, in the same method. Most of those were relaxed by a learned potential and then loosely by DFT, which in a few left the potential's cell as it was.", "In our tests the cohesive energies of 22 transition metals missed by 0.4 eV per atom on average, and a compound carries its elements' errors in proportion.", "The states at the Fermi level are averaged over about 0.1 eV.", "A label such as Al1 counts that element's sites, in the structure's order.", "The formation energy is relative to antiferromagnetic bcc Cr and fcc Al.", "Our list of phases has no other structure of this formula, so none was compared.", "r²SCAN puts the magnetic metals Cr, Fe and Co too low in energy beside many of their compounds, so one that has been made can seem unstable, most of all where that element is among its competing phases. In our tests, the formation energies of CoSb, Co₂P, Zr₂Co, HfCo₂, FeGe, FeSi and Cr₃Si lay about 0.1 to 0.2 eV per atom above measured ones, but those of Pt's alloys with Cr or Fe (CrPt₃, FePt, FePt₃ and Fe₃Pt) lay about as far below.", "r²SCAN can give a metal moments that are too large, or that the real one lacks, and can choose the wrong order."], "values": {"formation_energy_eV_per_atom": -0.058, "energy_above_hull_meV_per_atom": 43, "cohesive_energy_eV_per_atom": 3.64, "band_gap_eV": 0.0, "states_at_fermi_level_per_eV_per_atom": 0.39, "unenhanced_sommerfeld_coefficient_mJ_per_K2_per_mol_of_atoms": 0.93, "density_g_per_cm3": 3.21, "volume_Å3_per_atom": 15.55, "magnetic_order": "ferromagnetic", "kind_of_order_is_decided_in_this_method": true, "net_moment_μB_per_formula_unit": 3.49, "dimensions_of_bonding": 3, "is_polar": false, "nearest_neighbours_Å": {"Al–Al": 2.8, "Cr–Al": 2.8}, "neighbours": {"Cr": "12 Al at 2.80 Å [cuboctahedron]", "Al1": "12 Al at 2.80 Å [cuboctahedron]", "Al2": "2 Cr at 2.80 Å and 10 Al at 2.80 Å [cuboctahedron]"}, "lowest_mixture_of_other_formulas": [{"formula": "CrAl3", "space_group": "I4/mmm", "share_of_atoms": 0.5, "formation_energy_eV_per_atom": -0.201, "structure_is_from": "the Materials Project"}, {"formula": "Al", "share_of_atoms": 0.5}], "energy_above_that_mixture_meV_per_atom": 43}, "measured": ["Measured on CrAl7 (orthorhombic): density 3.027 g/cm³ (X-ray).", "Measured on CrAl7 (C2/m): formation enthalpy -22.4 kcal/mol, or -0.121 eV/atom (298 K).", "Measured on CrAl7 (C2/m): formation enthalpy -22.4 kcal/mol (298 K)."], "structure": {"cell": {"a": 7.925}, "sites": [["Cr", "4a", 0, 0, 0], ["Al", "4b", 0.5, 0.5, 0.5], ["Al", "24d", 0, 0.25, 0.25]], "relaxed_in": "r²SCAN", "before_relaxation": {"source": "a calculated one from the Alexandria database", "space_group": "Fm-3m", "cell": {"a": 7.968}, "sites": [["Cr", "4a", 0, 0, 0], ["Al", "4b", 0.5, 0.5, 0.5], ["Al", "24d", 0, 0.25, 0.25]]}}, "run_times": {"relaxation_and_ground_state": ["The learned potential PET-OMat, first guess at the structure, which DFT may not use (8 atoms): 10 s on 4 vCPUs (Intel Xeon).", "r²SCAN single point, 9 runs (spin-polarised): from 4 s (8 atoms, 432 k-points, light settings) to 37 s (16 atoms, 392 k-points) on 4 vCPUs, summing to 1.7 min.", "r²SCAN relaxation, 2 runs (spin-polarised, 4 steps): 16 s (8 atoms, 7×7×7 k-mesh) and 28 s (16 atoms, 392 k-points) on 4 vCPUs (Intel Xeon).", "r²SCAN single point with band energies (8 atoms, 9×9×9 k-mesh, bands at 72 k-points, spin-polarised): 16 s on 4 vCPUs (AMD EPYC).", "Together these used 12 vCPU-minutes."]}}